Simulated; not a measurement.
{"series": "Capture at the (+3/+2) level of defects on a site of Sn in rutile SnO₂", "what_changes": "the atom that is put in", "about": "These values are gathered from the members' own records, and the series may have further members that aren't given here. A pair of members is compared in the methods that have both. The methods disagree on it if two put it in opposite orders, each by more than any stated margin, and it's otherwise too close to tell if one is within that margin. Signs are counted likewise. A percentage is null where the mean size is within the margin. Agreement between methods doesn't show that they're right.", "quantities": [{"quantity": "the level above the valence band, in eV", "methods_and_checks": ["DFT, in supercells of 120 to 224 sites, with the screened hybrid HSE06, r²SCAN with 1/ε∞ of exact exchange (DD-r²SCAN), the middle-range hybrid HISS and plain r²SCAN. Each has its own band edges and its own curves, along the line between the two charges' minima. A small v is a vacancy. HSE06's levels passed their lab check, missing 55 measured ones, mostly in Si, Ge and GaN, by 0.13 eV on average (10% of the gap), while HISS's and r²SCAN's failed it. HSE06's differences within a host missed by 0.14 eV, nearly their own mean size, its only three in oxides were about 0.4 eV too shallow, and no gate oxide or silicon nitride was checked."], "members": [{"member": "Re_Sn", "note": "It's outside the gap in r²SCAN.", "HSE06": 0.45, "DD-r²SCAN": 0.8, "HISS": 0.75, "r²SCAN": -0.19}, {"member": "Os_Sn", "note": "Its own record has further notes. It's outside the gap in r²SCAN.", "HSE06": 0.11, "DD-r²SCAN": 0.57, "HISS": 0.39, "r²SCAN": -0.4}], "agreement": {"margin": 0.03, "all methods": {"on_each_member's_sign": {"agree": 0, "disagree": 2}, "on_each_pair's_order": {"agree": 1, "disagree": 0}}, "DD-r²SCAN against HSE06": {"on_each_member's_sign": {"agree": 2, "disagree": 0}, "on_each_pair's_order": {"agree": 1, "disagree": 0}, "mean_difference": 0.405, "mean_absolute_difference_as_percent_of_the_mean_size": 144.6, "mean_absolute_difference_in_changes_between_members_as_percent_of_their_mean_size": 32.4}, "HISS against HSE06": {"on_each_member's_sign": {"agree": 2, "disagree": 0}, "on_each_pair's_order": {"agree": 1, "disagree": 0}, "mean_difference": 0.29, "mean_absolute_difference_as_percent_of_the_mean_size": 103.6, "mean_absolute_difference_in_changes_between_members_as_percent_of_their_mean_size": 5.9}, "r²SCAN against HSE06": {"on_each_member's_sign": {"agree": 0, "disagree": 2}, "on_each_pair's_order": {"agree": 1, "disagree": 0}, "mean_difference": -0.575, "mean_absolute_difference_as_percent_of_the_mean_size": 205.4, "mean_absolute_difference_in_changes_between_members_as_percent_of_their_mean_size": 38.2}}}, {"quantity": "the mean of the two charges' relaxation energies, in eV", "methods_and_checks": ["DFT, in supercells of 120 to 224 sites, with the screened hybrid HSE06, r²SCAN with 1/ε∞ of exact exchange (DD-r²SCAN), the middle-range hybrid HISS and plain r²SCAN. Each has its own band edges and its own curves, along the line between the two charges' minima. A small v is a vacancy. These missed their lab check: 20 in HSE06, mostly in GaN, were too large by 0.17 eV on average (53% of their mean), as an offset and not a factor, though changes within a host were good to 28%."], "members": [{"member": "Re_Sn", "HSE06": 0.9, "DD-r²SCAN": 0.97, "HISS": 1.04, "r²SCAN": 0.77}, {"member": "Os_Sn", "note": "Its own record has further notes.", "HSE06": 0.74, "DD-r²SCAN": 0.79, "HISS": 0.84, "r²SCAN": 0.61}], "agreement": {"margin": 0.03, "all methods": {"on_each_member's_sign": {"agree": 2, "disagree": 0}, "on_each_pair's_order": {"agree": 1, "disagree": 0}}, "DD-r²SCAN against HSE06": {"on_each_member's_sign": {"agree": 2, "disagree": 0}, "on_each_pair's_order": {"agree": 1, "disagree": 0}, "mean_difference": 0.06, "mean_absolute_difference_as_percent_of_the_mean_size": 7.3, "mean_absolute_difference_in_changes_between_members_as_percent_of_their_mean_size": 12.5}, "HISS against HSE06": {"on_each_member's_sign": {"agree": 2, "disagree": 0}, "on_each_pair's_order": {"agree": 1, "disagree": 0}, "mean_difference": 0.12, "mean_absolute_difference_as_percent_of_the_mean_size": 14.6, "mean_absolute_difference_in_changes_between_members_as_percent_of_their_mean_size": 25.0}, "r²SCAN against HSE06": {"on_each_member's_sign": {"agree": 2, "disagree": 0}, "on_each_pair's_order": {"agree": 1, "disagree": 0}, "mean_absolute_difference_as_percent_of_the_mean_size": 15.9, "mean_absolute_difference_in_changes_between_members_as_percent_of_their_mean_size": 0.0}}}, {"quantity": "the classical barrier to capturing an electron, in eV, where the level is in the gap and the curves give one under 2.5", "methods_and_checks": ["DFT, in supercells of 120 to 224 sites, with the screened hybrid HSE06, r²SCAN with 1/ε∞ of exact exchange (DD-r²SCAN), the middle-range hybrid HISS and plain r²SCAN. Each has its own band edges and its own curves, along the line between the two charges' minima. A small v is a vacancy. These missed their lab check: half of 16 in HSE06 were 0.12 to 2.3 eV where the measured activation energy is under 0.09, so a high one doesn't show that the real capture is slow."], "members": [{"member": "Re_Sn"}, {"member": "Os_Sn", "note": "Its own record has further notes."}]}, {"quantity": "the classical barrier to capturing a hole, in eV, where the level is in the gap and the curves give one under 2.5", "methods_and_checks": ["DFT, in supercells of 120 to 224 sites, with the screened hybrid HSE06, r²SCAN with 1/ε∞ of exact exchange (DD-r²SCAN), the middle-range hybrid HISS and plain r²SCAN. Each has its own band edges and its own curves, along the line between the two charges' minima. A small v is a vacancy. These missed their lab check: half of 16 in HSE06 were 0.12 to 2.3 eV where the measured activation energy is under 0.09, so a high one doesn't show that the real capture is slow."], "members": [{"member": "Re_Sn", "HSE06": 0.06, "DD-r²SCAN": 0.01, "HISS": 0.02}, {"member": "Os_Sn", "note": "Its own record has further notes.", "DD-r²SCAN": 0.01, "HISS": 0.06}]}]}